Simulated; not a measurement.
{"formula": "BaCo2Ga6Al3", "space_group": "P6/mmm", "property": "electric field gradients and quadrupole couplings", "method": {"name": "r²SCAN", "program": "dft", "known_error": "In our tests on 74 crystals, 83 quadrupole couplings of various elements lay typically 10% from the measured ones, and within 25% four times in five, though small ones can be far off."}, "notes": ["The gradients are for atoms at rest. Vzz is the tensor's principal value of largest size. A coupling is the size of eQVzz/h, for the isotope's tabulated quadrupole moment Q (Stone, IAEA, INDC(NDS)-0833, 2021).", "The remaining notes are on the crystal's structure and ground state.", "r²SCAN puts the magnetic metals Cr, Fe and Co too low in energy beside many of their compounds, so one that has been made can seem unstable, most of all where that element is among its competing phases."], "caution": "Some of these results are doubtful; see the notes after them.", "values": {"sites": {"Ba": {"Vzz_1e21_V_per_m2": 1.14, "asymmetry": 0.0, "isotope": "137Ba", "quadrupole_coupling_size_MHz": 6.48, "highest_NQR_line_MHz": 3.24}, "Co": {"Vzz_1e21_V_per_m2": -1.67, "asymmetry": 0.0, "isotope": "59Co", "quadrupole_coupling_size_MHz": 17.0, "highest_NQR_line_MHz": 3.64}, "Ga": {"Vzz_1e21_V_per_m2": -4.26, "asymmetry": 0.76, "isotope": "69Ga", "quadrupole_coupling_size_MHz": 17.6, "highest_NQR_line_MHz": 9.62}, "Al": {"Vzz_1e21_V_per_m2": -6.2, "asymmetry": 0.3, "Vzz_axis": "at right angles to c (towards a neighbouring Co)", "isotope": "27Al", "quadrupole_coupling_size_MHz": 22.0, "highest_NQR_line_MHz": 6.49}}}, "structure": {"cell": {"a": 7.816, "c": 3.923}, "sites": [["Ba", "1a", 0, 0, 0], ["Co", "2c", "1/3", "2/3", 0], ["Ga", "6m", 0.2133, 0.4266, 0.5], ["Al", "3f", 0.5, 0, 0]], "relaxed_in": "r²SCAN", "starting_structure": "a calculated one from the Open Quantum Materials Database"}, "ground_state": {"method": "r²SCAN", "program": "dft", "energy_above_hull_meV_per_atom": 24, "magnetic_order": "none"}, "notes_on_the_results": {"notes": ["By Löwdin's projections, Al's p orbital along the axis of Vzz holds 0.83 electrons, and the two across it 0.58 each on average. These counts move charge from anions to cations, so they compare only between sites with like neighbours, and to about 0.03 electron. In our tests such counts followed large changes of a gradient, but not always those of about 10%.", "At Ba, Co and Ga, a coarser mesh of k-points may change the gradient by up to a quarter, or by 0.04 × 10²¹ V/m² where it is small."]}, "run_times": {"this_property": ["r²SCAN single point with electric field gradients (12 atoms, 1,024 k-points): 10 s on 16 vCPUs (AMD EPYC).", "r²SCAN single point with electric field gradients (12 atoms, 637 k-points): 21 s on 4 vCPUs (AMD EPYC).", "r²SCAN single point (12 atoms, 637 k-points): 29 s on 4 vCPUs (AMD EPYC).", "Together these used 6.0 vCPU-minutes."]}}